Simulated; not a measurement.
{"material": "Fm-3m CoSi₂(111) on I4/mmm MoSi₂(001)", "family": "joints between two conductors", "design": {"substrate": "MoSi2", "film": "CoSi2", "fit": 1}, "method": "One abrupt interface between two stoichiometric slabs in vacuum, at 0 K, with the film strained to the substrate. Indices are on the axes of each space group's standard setting. Each crystal was relaxed beforehand in r²SCAN+rVV10 in VASP. The learned potential PET-MAD ranked its faces and endings, and with D3 chose the arrangement, and but for magnetic metals and some other magnets set the film's thinning and inner displacements and each slab's far face, which DFT holds as they are. r²SCAN+rVV10 in our DFT code (PAW, 480 eV, dipole correction) relaxed up to 6 Å on each side of the interface, and the same atoms of each slab alone, for up to three pairs of endings. The values are those of the pair with the highest work of separation less the cost of its two cuts, which is the potential's less what the bare slabs gain in DFT.", "check_against_measurements": {"summary": "The works were compared with published values for 30 pairs. The 6 pairs of solid elements, whose values rest on estimated surface energies, were 0.27 J/m² off (root mean square), but the 24 of a metal on a carbide, nitride or boride, mostly measured as liquid drops and then raised by 28% (the median by which the solid metals' calculated surface energies exceed their liquids' measured surface tensions), were 1.3 J/m² too high on average, and their differences hardly beat predicting none (1.15 against 1.26 J/m²). The work functions of 41 faces, nearly all of elements, were 0.31 eV off, and 0.11 eV too low on average. Works between other compounds, and the distance, are unchecked. About a fifth of the library was added after this comparison: most of its magnets, ordered alloys and semimetals, every crystal of over 24 atoms, and those with Pr, Nd or a noble gas.", "properties": {"work of separation": {"bar": "missed, with an error in a change of 1.18 J/m², against a bar of 0.45 and 1.44 for predicting no change", "least_change_taken_as_resolved": "1.45 J/m²"}, "contact potential": {"bar": "missed, with an error in a change of 0.41 eV, against a bar of 0.30 and 0.82 for predicting no change", "least_change_taken_as_resolved": "0.45 eV"}}}, "warnings": ["Nothing tests how far the two crystals would react in time, or whether this interface could be grown. Other faces, endings or oxygen contents can give very different values."], "substrate": {"formula": "MoSi2", "space_group": "I4/mmm", "lattice_lengths_A": [3.198, 3.198, 7.817], "face": "(001)", "cells_in_the_ending": 1, "outer_planes_before_relaxing": "Si, Mo at 1.3 Å, Si at 2.6 Å", "on_the_relaxed_bare_face": "each element's outermost atom lies at a depth of 0.0 Å for Si and 1.2 Å for Mo", "bare_work_function_eV": 4.6}, "film": {"formula": "CoSi2", "space_group": "Fm-3m", "lattice_lengths_A": [5.308, 5.308, 5.308], "face": "(111)", "cells_in_the_ending": 1, "outer_planes_before_relaxing": "Si, Co at 0.8 Å, Si at 1.5 Å", "on_the_relaxed_bare_face": "each element's outermost atom lies at a depth of 0.0 Å for Si and 0.7 Å for Co", "note": "The lattice lengths are the unstrained crystal's, and the bare levels the strained film's.", "bare_work_function_eV": 5.23}, "fit": "5 cells of CoSi₂(111) on 6 of MoSi₂(001), with [1-21] along [100], in 61.4 Å² and 114 atoms; the film is strained by +2.2% and −1.6% in the plane and +0.0% along its normal", "values": {"work_of_separation_J_per_m2": 3.14, "shortest_distance_across_A": 2.3, "contact_potential_eV": 0.62}, "standard_errors": {}, "definitions": {"work_of_separation_J_per_m2": "The energy to part the interface into two relaxed slabs, with the film still strained.", "shortest_distance_across_A": "The shortest distance between an atom of the substrate and one of the film.", "contact_potential_eV": "The film's work function less the substrate's, on the bare faces that join."}, "search": ["the learned potential PET-MAD, with D3's dispersion, relaxed 32 placings, and has a work of separation of 2.97 J/m² for this one", "MoSi₂ ends, before relaxing and in one cell of its face, in Si, Mo at 1.3 Å, Si at 2.6 Å", "CoSi₂ ends, before relaxing and in one cell of its face, in Si, Co at 0.8 Å, Si at 1.5 Å"], "other_endings": [], "bonding": "shortest distance across 2.30 Å (Co–Si, the film's atom first); contacts within 1.17 times their covalent radii and 0.7 Å of both atoms' shortest: Co–Si 9.8 per nm² at 2.30–2.45 Å, Si–Si 16.3 per nm² at 2.33–2.58 Å, Si–Mo 8.1 per nm² at 2.82–2.94 Å", "structure": {"cell_A": [[-6.396, 0.0, 0.0], [-3.198, -9.594, 0.0], [0.0, 0.0, 35.84]], "symbols": "Si Mo Si Si Mo Si Si Mo Si Si Mo Si Si Mo Si Si Mo Si Si Mo Si Si Mo Si Si Mo Si Si Mo Si Si Mo Si Si Mo Si Si Mo Si Si Mo Si Si Mo Si Si Mo Si Si Mo Si Si Mo Si Si Co Si Si Co Si Si Co Si Si Co Si Si Co Si Si Co Si Si Co Si Si Co Si Si Co Si Si Co Si Si Co Si Si Co Si Si Co Si Si Co Si Si Co Si Si Co Si Si Co Si Si Co Si Si Co Si Si Co Si", "substrate_atoms": 54, "positions_from_the_learned_potential_A": [[-4.79, -4.8, 6.81], [-6.4, -6.4, 8.05], [-4.8, -4.8, 9.31], [-3.2, -3.2, 10.61], [-4.8, -4.8, 11.88], [-6.4, -6.4, 13.16], [-4.8, -4.8, 14.43], [-6.4, -6.4, 15.71], [-4.73, -4.91, 16.9], [-4.79, -1.6, 6.81], [-6.4, -3.2, 8.05], [-4.8, -1.6, 9.31], [-6.4, -9.59, 10.61], [-4.8, -1.6, 11.88], [-6.4, -3.19, 13.17], [-4.81, -1.59, 14.48], [-6.42, -3.24, 15.75], [-4.84, -1.71, 17.02], [-7.99, -4.8, 6.81], [-3.2, -6.4, 8.05], [-7.99, -4.8, 9.31], [-6.4, -3.2, 10.61], [-1.6, -4.8, 11.88], [-3.19, -6.4, 13.15], [-7.99, -4.79, 14.45], [-3.14, -6.39, 15.68], [-1.73, -4.72, 17.03], [-1.6, -1.6, 6.81], [-3.2, -3.2, 8.05], [-1.6, -1.6, 9.31], [-3.2, -9.59, 10.61], [-1.6, -1.6, 11.88], [-3.2, -3.2, 13.17], [-1.61, -1.6, 14.47], [-3.21, -3.18, 15.74], [-1.58, -1.53, 16.99], [-4.79, -8.0, 6.81], [-3.2, -0.0, 8.05], [-4.8, -8.0, 9.31], [-3.2, -6.4, 10.61], [-4.8, -7.99, 11.88], [-6.4, -9.59, 13.18], [-4.8, -7.99, 14.44], [-6.41, -9.56, 15.78], [-4.71, -7.86, 16.91], [-7.99, -8.0, 6.81], [-6.4, -0.0, 8.05], [-7.99, -8.0, 9.31], [-6.4, -6.4, 10.61], [-7.99, -7.99, 11.88], [-3.2, -9.59, 13.17], [-7.98, -8.0, 14.46], [-6.4, -0.01, 15.74], [-8.15, -8.04, 17.04], [-1.01, -2.5, 29.03], [-5.25, -2.51, 28.41], [-6.3, -4.42, 27.64], [-5.26, -2.5, 26.12], [-6.3, -4.42, 25.34], [-0.94, -2.5, 24.58], [-6.29, -4.4, 23.07], [-0.94, -2.48, 22.31], [-5.18, -2.48, 21.56], [-0.93, -2.51, 20.06], [-5.16, -2.37, 19.25], [-6.28, -4.19, 18.54], [-4.21, -4.42, 29.03], [-2.06, -4.43, 28.41], [-3.1, -6.34, 27.64], [-2.06, -4.42, 26.12], [-3.11, -6.34, 25.34], [-4.14, -4.42, 24.58], [-3.07, -6.34, 23.04], [-4.16, -4.45, 22.24], [-1.97, -4.42, 21.58], [-4.14, -4.41, 19.99], [-1.95, -4.5, 19.3], [-2.98, -6.34, 18.5], [-4.21, -8.26, 29.03], [-8.45, -8.26, 28.41], [-6.3, -0.59, 27.64], [-8.46, -8.26, 26.12], [-6.3, -0.58, 25.34], [-4.14, -8.26, 24.58], [-6.29, -0.56, 23.05], [-4.16, -8.24, 22.23], [-8.36, -8.24, 21.59], [-4.15, -8.26, 19.98], [-8.37, -8.19, 19.32], [-6.24, -0.42, 18.53], [-7.41, -6.34, 29.03], [-5.25, -6.34, 28.41], [-6.3, -8.26, 27.64], [-5.26, -6.34, 26.12], [-6.3, -8.26, 25.34], [-7.34, -6.34, 24.58], [-6.28, -8.26, 23.07], [-7.28, -6.33, 22.29], [-5.17, -6.34, 21.48], [-7.25, -6.34, 20.03], [-5.2, -6.33, 18.81], [-6.3, -8.4, 18.58], [-4.21, -0.58, 29.03], [-2.06, -0.59, 28.41], [-3.1, -2.51, 27.64], [-2.06, -0.58, 26.12], [-3.11, -2.5, 25.34], [-4.14, -0.58, 24.58], [-3.1, -2.52, 23.06], [-4.12, -0.58, 22.32], [-1.99, -0.59, 21.52], [-4.13, -0.54, 20.08], [-2.0, -0.7, 19.16], [-3.05, -2.7, 18.52]], "relaxed_positions_A": [[-4.79, -4.8, 6.81], [-6.4, -6.4, 8.05], [-4.8, -4.8, 9.31], [-3.2, -3.2, 10.61], [-4.8, -4.8, 11.88], [-6.4, -6.4, 13.18], [-4.81, -4.78, 14.48], [-6.39, -6.4, 15.74], [-4.74, -4.94, 16.94], [-4.79, -1.6, 6.81], [-6.4, -3.2, 8.05], [-4.8, -1.6, 9.31], [-6.4, -9.59, 10.61], [-4.8, -1.6, 11.88], [-6.4, -3.19, 13.19], [-4.81, -1.59, 14.53], [-6.42, -3.23, 15.82], [-4.81, -1.72, 17.1], [-7.99, -4.8, 6.81], [-3.2, -6.4, 8.05], [-7.99, -4.8, 9.31], [-6.4, -3.2, 10.61], [-1.6, -4.8, 11.88], [-3.2, -6.39, 13.17], [-7.98, -4.79, 14.49], [-3.13, -6.39, 15.74], [-1.72, -4.71, 17.1], [-1.6, -1.6, 6.81], [-3.2, -3.2, 8.05], [-1.6, -1.6, 9.31], [-3.2, -9.59, 10.61], [-1.6, -1.6, 11.88], [-3.2, -3.2, 13.18], [-1.62, -1.61, 14.53], [-3.22, -3.2, 15.82], [-1.61, -1.47, 17.09], [-4.79, -8.0, 6.81], [-3.2, -0.0, 8.05], [-4.8, -8.0, 9.31], [-3.2, -6.4, 10.61], [-4.8, -7.99, 11.88], [-6.4, -9.6, 13.19], [-4.81, -8.0, 14.48], [-6.43, -9.56, 15.82], [-4.73, -7.84, 16.95], [-7.99, -8.0, 6.81], [-6.4, -0.0, 8.05], [-7.99, -8.0, 9.31], [-6.4, -6.4, 10.61], [-7.99, -7.99, 11.88], [-3.2, -9.59, 13.18], [-7.98, -8.0, 14.49], [-6.42, 0.01, 15.82], [-8.11, -8.07, 17.11], [-0.95, -2.52, 29.16], [-5.2, -2.52, 28.54], [-6.24, -4.44, 27.77], [-5.2, -2.51, 26.24], [-6.25, -4.43, 25.47], [-0.89, -2.51, 24.71], [-6.22, -4.45, 23.19], [-0.86, -2.53, 22.44], [-5.11, -2.5, 21.67], [-0.85, -2.58, 20.2], [-5.09, -2.37, 19.36], [-6.22, -4.17, 18.57], [-4.15, -4.43, 29.16], [-2.0, -4.44, 28.54], [-3.05, -6.36, 27.77], [-2.0, -4.43, 26.24], [-3.05, -6.35, 25.47], [-4.09, -4.43, 24.71], [-3.01, -6.36, 23.16], [-4.08, -4.47, 22.35], [-1.9, -4.46, 21.68], [-4.08, -4.45, 20.08], [-1.86, -4.53, 19.39], [-2.9, -6.38, 18.58], [-4.15, -8.27, 29.16], [-8.4, -8.28, 28.54], [-6.24, -0.6, 27.77], [-8.4, -8.27, 26.24], [-6.25, -0.59, 25.47], [-4.09, -8.27, 24.71], [-6.23, -0.58, 23.17], [-4.09, -8.26, 22.35], [-8.3, -8.27, 21.68], [-4.08, -8.3, 20.08], [-8.27, -8.22, 19.39], [-6.19, -0.43, 18.6], [-7.35, -6.35, 29.16], [-5.2, -6.36, 28.54], [-6.24, -8.27, 27.77], [-5.2, -6.35, 26.24], [-6.25, -8.27, 25.47], [-7.28, -6.35, 24.71], [-6.22, -8.27, 23.19], [-7.22, -6.36, 22.4], [-5.1, -6.36, 21.55], [-7.18, -6.38, 20.12], [-5.13, -6.38, 18.87], [-6.23, -8.57, 18.58], [-4.15, -0.6, 29.16], [-2.0, -0.6, 28.54], [-3.05, -2.52, 27.77], [-2.0, -0.59, 26.24], [-3.05, -2.51, 25.47], [-4.09, -0.59, 24.71], [-3.04, -2.54, 23.17], [-4.06, -0.59, 22.45], [-1.91, -0.63, 21.66], [-4.06, -0.57, 20.21], [-1.9, -0.78, 19.36], [-2.99, -2.74, 18.59]], "largest_force_eV_per_A": 0.04}, "run_times": ["structure search with the learned potential PET-MAD and D3 (114 atoms): 193 s on 16 vCPUs (AMD EPYC).", "r²SCAN+rVV10 relaxation of a slab in our DFT code, 3 runs (54 to 114 atoms): 75 to 252 s each on 16 vCPUs (AMD EPYC).", "r²SCAN+rVV10 single point of a slab in our DFT code, 3 runs (54 to 114 atoms): 45 to 209 s each on 16 vCPUs (AMD EPYC)."]}